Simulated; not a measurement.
{"formula": "Ca2Ni3Si5", "space_group": "Ibam", "property": "orbital make-up of the electronic states", "method": {"name": "r²SCAN, with Löwdin's projections of the states", "program": "our DFT code", "known_error": "In our tests on 61 crystals, our DFT code and VASP agreed within 0.05 eV on a centre and 1 point on a share nine times in ten, but another choice of orbitals often changes a share by 10 to 60% of itself, and typically moves a centre by 0.1 eV, or by 0.3 for an early metal's d and 0.7 for a metal's p."}, "notes": ["Our DFT code projects the states on free atoms' orbitals, made orthogonal by Löwdin's method, and our own script averages over energy, so counts and shares are approximate.", "A shell's centre is the mean energy of the middle 80% of its filled states, over all its element's atoms, and its marks are the means around their 10% and 90% points. Its count includes its share of the bonds, so a formally empty shell has one too.", "Energies are from the Fermi level, and states are counted down to −12 eV, or −17 for Si 3p. A shell may have gaps between its marks, so its centre is a mean and needn't be a level. Weight in a distant band can pull a mark far out, and the centre too.", "Densities of states are of both spins, and are converged to about 5%, except beside narrow peaks and in dips. Those at the Fermi level are averaged over about 0.1 eV, so beside a steep edge they take in its tail.", "The rest of the states lies in shells that aren't named, such as most elements' outer s, or in no orbital, as between the atoms. Most metals' empty p shells aren't projected on, so their neighbours' counts and shares take in part of that weight.", "The empty d shell of Ca is projected on for the shares, and not for the counts.", "The d shell of Ca is wide enough to take in part of the neighbours' states, so its weight at the Fermi level can be too high."], "values": {"filled_shells": {"Ni 3d": {"electrons_per_atom": 8.9, "centre_eV": -2.45, "lower_mark_eV": -3.9, "upper_mark_eV": -1.2}, "Si 3p": {"electrons_per_atom": 3.1, "centre_eV": -3.76, "lower_mark_eV": -8.0, "upper_mark_eV": -0.8}}, "states_at_the_fermi_level_per_eV_per_atom": 0.33, "mean_states_per_eV_per_atom_in_ranges_from_the_fermi_level": {"−1.5 to 0 eV": 0.54, "−0.3 to 0 eV": 0.36, "0 to 0.3 eV": 0.31, "0 to 1.5 eV": 0.27}, "shares_at_the_fermi_level_percent": {"Si 3p": 41, "Ni 3d": 29, "Ca 3d": 16, "the rest": 15}, "states_at_the_fermi_level_per_eV_per_atom_of_its_element": {"Ca 3d": 0.26, "Ni 3d": 0.31, "Si 3p": 0.27}}, "structure": {"cell": {"a": 9.718, "b": 11.171, "c": 5.579}, "sites": [["Ca", "8j", 0.2382, 0.3688, 0], ["Ni", "4a", 0, 0, 0.25], ["Ni", "8j", 0.1151, 0.6324, 0], ["Si", "4b", 0.5, 0, 0.25], ["Si", "8g", 0, 0.2367, 0.25], ["Si", "8j", 0.1486, 0.1068, 0]], "relaxed_in": "r²SCAN", "starting_structure": "a calculated one from the Open Quantum Materials Database"}, "ground_state": {"method": "r²SCAN", "program": "our DFT code", "energy_above_hull_meV_per_atom": 0, "magnetic_order": "none"}, "notes_on_the_results": {"notes": ["Within 1.5 eV of the Fermi level the density of states, per eV and atom and averaged over about 0.1 eV, is highest (0.69) at −1.45 eV. Within 1.5 eV of the Fermi level it is lowest (0.20) at +0.40 eV."]}, "run_times": {"this_property": ["Our DFT code, r²SCAN single point with density of states, 2 runs (20 atoms, 8×8×8 k-mesh, 14×14×14 k-mesh for the density of states): 1.8 min each on 16 vCPUs (AMD EPYC).", "Of these, the runs added for the analysis of the shells (methods run: r²SCAN) used 28 vCPU-minutes.", "Of these, the runs added for the analysis of the Fermi level (methods run: r²SCAN) used 29 vCPU-minutes.", "A calculation may also rest on runs that weren't added for it."]}}